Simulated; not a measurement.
{"formula": "ScF3", "space_group": "R-3c", "property": "electric field gradients and quadrupole couplings", "method": {"name": "r²SCAN", "program": "dft", "known_error": "In our tests on 74 crystals, 83 quadrupole couplings of various elements lay typically 10% from the measured ones, and within 25% four times in five, though small ones can be far off."}, "notes": ["The gradients are for atoms at rest. Vzz is the tensor's principal value of largest size. A coupling is the size of eQVzz/h, for the isotope's tabulated quadrupole moment Q (Stone, IAEA, INDC(NDS)-0833, 2021).", "The remaining notes are on the crystal's structure and ground state.", "The gap of a halide in r²SCAN is typically 25 to 35% too narrow, by our tests."], "caution": "The crystal's structure or ground state is in some doubt; see the notes after the results.", "values": {"sites": {"Sc": {"Vzz_1e21_V_per_m2": 0.006, "asymmetry": 0.0, "Vzz_axis": "along c", "isotope": "45Sc", "quadrupole_coupling_size_MHz": 0.033, "highest_NQR_line_MHz": 0.007}, "F": {"Vzz_1e21_V_per_m2": 5.72, "asymmetry": 0.03}}}, "structure": {"cell": {"a": 5.639, "c": 13.953}, "sites": [["Sc", "6b", 0, 0, 0], ["F", "18e", 0.4562, 0, 0.25]], "relaxed_in": "r²SCAN", "starting_structure": "a calculated one from the Open Quantum Materials Database"}, "ground_state": {"method": "r²SCAN", "program": "dft", "energy_above_hull_meV_per_atom": 0, "magnetic_order": "none"}, "notes_on_the_results": {"notes": ["The remaining notes are on the crystal's structure and ground state.", "The crystal's relaxation moved far from the starting structure."]}, "run_times": {"this_property": ["r²SCAN single point with electric field gradients (8 atoms, 7×7×7 k-mesh): 10 s on 4 vCPUs (Intel Xeon)."]}}